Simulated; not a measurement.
{"formula": "Na2ZnPd2O6", "space_group": "C2/m", "property": "electric field gradients and quadrupole couplings", "method": {"name": "r²SCAN", "program": "dft", "known_error": "In our tests on 74 crystals, 83 quadrupole couplings of various elements lay typically 10% from the measured ones, and within 25% four times in five, though small ones can be far off."}, "notes": ["The gradients are for atoms at rest. Vzz is the tensor's principal value of largest size. A coupling is the size of eQVzz/h, for the isotope's tabulated quadrupole moment Q (Stone, IAEA, INDC(NDS)-0833, 2021). A site's number counts its element's sites in the structure's order.", "The remaining notes are on the crystal's structure and ground state.", "The gap of an oxide of Zn, Cd, In or tetravalent Sn in r²SCAN is often half the real one."], "structure": {"cell": {"a": 5.224, "b": 9.189, "c": 5.647, "beta": 107.57}, "sites": [["Na", "4g", 0, 0.1625, 0], ["Zn", "2c", 0, 0, 0.5], ["Pd", "4h", 0, 0.3346, 0.5], ["O", "4i", 0.275, 0, 0.3059], ["O", "8j", 0.2349, 0.1763, 0.6963]], "relaxed_in": "r²SCAN", "starting_structure": "a calculated one from the Alexandria database"}, "values": {"sites": {"Na": {"Vzz_1e21_V_per_m2": -0.87, "asymmetry": 0.07, "Vzz_axis": "at 42° to its shortest bond (to O)", "isotope": "23Na", "quadrupole_coupling_size_MHz": 2.18, "highest_NQR_line_MHz": 1.09}, "Zn": {"Vzz_1e21_V_per_m2": 4.12, "asymmetry": 0.78, "isotope": "67Zn", "quadrupole_coupling_size_MHz": 12.2, "highest_NQR_line_MHz": 3.34}, "Pd": {"Vzz_1e21_V_per_m2": null}, "O1": {"Vzz_1e21_V_per_m2": -10.1, "asymmetry": 0.43, "isotope": "17O", "quadrupole_coupling_size_MHz": 6.27, "highest_NQR_line_MHz": 1.82}, "O2": {"Vzz_1e21_V_per_m2": -10.9, "asymmetry": 0.48, "isotope": "17O", "quadrupole_coupling_size_MHz": 6.72, "highest_NQR_line_MHz": 1.94}}}, "ground_state": {"method": "r²SCAN", "program": "dft", "energy_above_hull_meV_per_atom": 0, "magnetic_order": "none"}, "notes_on_the_results": {"notes": ["In 10²¹ V/m², Vzz comes out as +1.33 (asymmetry 0.08) at Pd. That isn't given as a value, since it's what is left of large parts that cancel, on which our codes have disagreed."]}, "run_times": {"this_property": ["r²SCAN single point with electric field gradients (11 atoms, 288 k-points): 12 s on 4 vCPUs (AMD EPYC)."]}}